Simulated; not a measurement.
{"formula": "Hf2Ni3AgAl2", "space_group": "P3m1", "property": "Bader charges", "method": {"name": "r²SCAN, with Bader's analysis of the density", "program": "our DFT code", "known_error": "In our tests on over 100 crystals, our DFT code's and VASP's mean charges of an element differed by 0.01 e in the median, and by about 0.3 e at most, in perchlorates, where our DFT code's match a calculation with all the electrons."}, "notes": ["Sites are numbered by element in the order of the structure's list, and are given only where an element's atoms differ by 0.05 e or more.", "A Bader charge is not an oxidation state: in a salt it's usually smaller, and in an alloy it also counts how the atoms share the space.", "Our own script averages the atoms' charges, and gives any maximum of the density on a bond between two like atoms of a non-metal or metalloid to those atoms.", "Electrons between the atoms, as in an electride, count as an atom's unless the density has a maximum there.", "The values leave out spin–orbit coupling."], "values": {"mean_charges_e": {"Hf": 1.67, "Ni": -1.69, "Ag": -1.3, "Al": 1.52}, "charges_of_unlike_sites_e": {"Ni1": -1.67, "Ni2": -1.76, "Ni3": -1.64, "Al1": 1.55, "Al2": 1.49}, "mean_basin_volumes_Å3": {"Hf": 13.9, "Ni": 18.4, "Ag": 21.6, "Al": 8.4}}, "structure": {"cell": {"a": 4.141, "c": 8.185}, "sites": [["Hf", "1a", 0, 0, 0], ["Hf", "1b", "1/3", "2/3", 0.4666], ["Ni", "1a", 0, 0, 0.313], ["Ni", "1a", 0, 0, 0.6403], ["Ni", "1b", "1/3", "2/3", 0.1473], ["Ag", "1b", "1/3", "2/3", 0.8166], ["Al", "1c", "2/3", "1/3", 0.2346], ["Al", "1c", "2/3", "1/3", 0.6871]], "relaxed_in": "r²SCAN", "starting_structure": "a calculated one from the Open Quantum Materials Database"}, "ground_state": {"method": "r²SCAN", "program": "our DFT code", "energy_above_hull_meV_per_atom": 81, "magnetic_order": "none"}, "run_times": {"this_property": ["Our DFT code, r²SCAN single point with Bader charges (8 atoms, 882 k-points): 61 s on 4 vCPUs (AMD EPYC)."]}}